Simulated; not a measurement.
{"formula": "Pd6Te", "space_group": "R-3m", "property": "surface energy and work function", "of": {"face": "(0 0 0 1)", "termination": "half a plane of Te, with Pd at 0.88 Å beneath it as cut"}, "method": {"name": "r²SCAN on a slab", "program": "dft", "known_error": "In our r²SCAN tests, work functions were 0.2 eV too low on average and up to 0.7 (37 faces of 16 crystals), and five elements' mean surface energies within 21% of measurement; compounds' are untested."}, "notes": ["The surface stress is rough: in our test on one face of a metal, it went from 0.8 to 1.9 N/m with the mesh and the thickness.", "The cut leaves half of one plane on each side, and a face that ends in a whole plane can have very different values.", "The cut breaks 40.1 Pd–Te (2.69 to 3.21 Å) and 28.7 Pd–Pd (2.78 to 3.13 Å) bonds per nm², for the two new faces together.", "The slab is bare and stoichiometric. A learned potential (PET-OMat) chose its cut and starting positions, from which r²SCAN relaxed it, with its middle held. A reconstruction may have been missed, and no other thickness was tried.", "The values leave out spin–orbit coupling."], "structure": {"cell": {"a": 4.487, "c": 19.151}, "sites": [["Pd", "6c", 0, 0, 0.1403], ["Pd", "6c", 0, 0, 0.2876], ["Pd", "6c", 0, 0, 0.4327], ["Te", "3a", 0, 0, 0]], "relaxed_in": "r²SCAN", "starting_structure": "a calculated one from the Alexandria database", "slab": {"atoms": 28, "thickness_A": 12.8, "surface_cell": {"a": 4.49, "b": 7.77, "gamma": 90.0}}}, "values": {"surface_energy_J_per_m2": 1.0, "work_function_eV": 4.7, "tensile_surface_stress_averaged_over_directions_N_per_m": 2.0, "outer_atoms_move_out_from_slab_middle_A": {"Te": -0.32}}, "ground_state": {"method": "r²SCAN", "program": "dft", "energy_above_hull_meV_per_atom": 43, "magnetic_order": "none"}, "notes_on_the_results": {"notes": ["Another cut of this face gives 1.08 J/m², as the mean of its two sides."]}, "run_times": {"this_property": ["The learned potential PET-OMat, first guess at the structure, which DFT may not use (7 atoms): 9 s on 4 vCPUs (AMD EPYC).", "The learned potential PET-OMat, screening and relaxations of candidate slabs, 3 runs (at most 112 atoms): from 71 s (1 face) to 2.8 min (16 faces) on 16 vCPUs, summing to 5.3 min.", "r²SCAN relaxation in a fixed cell (14 atoms, 81 k-points, cell with vacuum, 4 steps): 18 s on 4 vCPUs (AMD EPYC 9R45).", "r²SCAN relaxation in a fixed cell (28 atoms, 45 k-points, cell with vacuum, 4 steps): 30 s on 16 vCPUs (AMD EPYC).", "r²SCAN single point, 4 runs: from 32 s (7 atoms, 1,859 k-points) to 2.0 min (28 atoms, 91 k-points, cell with vacuum) on 4 vCPUs (Intel Xeon), summing to 5.0 min.", "r²SCAN single point (14 atoms, 1,001 k-points): 63 s on 16 vCPUs (AMD EPYC).", "r²SCAN relaxation in a fixed cell, 3 runs (cell with vacuum): from 69 s (28 atoms, 54 k-points, 4 steps) to 5.4 min (56 atoms, 30 k-points, 7 steps) on 16 vCPUs (Intel Xeon), summing to 8.8 min.", "r²SCAN single point, 3 runs (cell with vacuum): from 62 s to 3.2 min (both of those: 28 atoms, 104 k-points) on 16 vCPUs, summing to 6.0 min.", "r²SCAN single point, 2 runs: 3.8 min (7 atoms, 1,872 k-points) and 3.8 min (14 atoms, 1,008 k-points) on 4 vCPUs.", "Together these used 6.6 vCPU-hours.", "These runs were for 5 cuts of its faces together."]}}